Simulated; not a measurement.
{"film": "TiSi2", "face": "C54-TiSi₂(131)", "precursor": "TiCl4", "co_reactants": ["SiH2I2"], "about": "A calculated cycle of thermal atomic layer deposition (ALD), in growth on one face of the film itself, so it says nothing of nucleation on another material. Its values are calculated, and use a measurement only where they say so. The precursor and the process may never have been tried, and volatility wasn't calculated. * marks an adsorbed species, (g) a gas and (s) a solid. Formulas show which atoms are joined, and no multiple bonds.", "caveat": "In rev-vdW-DF2's tests of this slab with Cl, CO and an adatom, a finer k-mesh than the energies' moved an energy of adsorption by up to 0.01 eV (0.8%), a wider cell (where the site was the same) by 0.008 eV (0.5%), and more held layers by 0.01 eV (0.7%), where the percentages are of those energies' mean size. By rev-vdW-DF2's static energies this ending would take up more Si even at the film's Si-poor limit, so a lone fragment here binds to a face that would probably be partly covered. The film is taken to be this form of the crystal, though it may grow in another, or be amorphous.", "series": ["Thermal ALD on C54-TiSi₂(131) with SiH2I2, in which the metal's precursor changes", "Thermal ALD on C54-TiSi₂(131) from TiCl4, in which the co-reactant changes", "Thermal ALD from TiCl4 and SiH2I2, in which the film or its face changes"], "conditions": "TiCl4 at 10 Pa for 2 s, then SiH2I2 at 100 Pa for 10 s, each followed by 5 s in vacuum.", "method": {"slab": "The slab was cut from the crystal at rev-vdW-DF2's lattice (a = 4.805, b = 8.267, c = 8.541 Å), and is 7.5 Å thick, with its lowest 50% of atoms held and Si and Ti outermost. In rev-vdW-DF2 its surface energy is 10% above that of the lowest face that was tried, (111), at chemical potentials midway between those of the film's equilibria with its two neighbouring solids.", "dft": "Plane-wave PAW DFT in our DFT code. Each adsorbed fragment and each step was calculated alone on a slab about 11 to 14 Å wide. Learned potentials proposed poses and paths, and rev-vdW-DF2 gave the structures and the adsorbates' harmonic vibrations. r²SCAN+rVV10, optB88-vdW and RPBE are single points on those. optB88-vdW is close kin to rev-vdW-DF2, so their agreement shows little. RPBE has no dispersion, and can leave a molecule unbound on those structures, which acts as a false barrier to its landing, so its kinetics means little for bulky precursors.", "network": "The steps were listed by rule: the loss of each ligand, the scissions of small fragments, chosen transfers of H and of ligands, and the ways to volatile products. A step outside that list may be faster. A metal complex or silane that any of our cycles doses is taken only in the pose in which it lands, even where a step makes it on the face. Some have a form that is lower by 0.2 to about 2 eV, so such a step can be far too slow.", "rates": "Harmonic transition-state theory, on the adsorbates' own modes less a saddle's lowest, with those under 50 cm⁻¹ raised to that, and ideal gases with their full entropy. There's no tunnelling, and equivalent paths count once. Diffusion and a molecule's landing in its adsorbed state are assumed to have no barrier. An atom joins or leaves a solid, with no barrier, as a bare adatom. On a flat face a lone one usually lies well above the solid, so the last ligand may leave more easily at a real step or island. A metal atom can also do so with one of the face's O, as at a kink, and in a further run with one halogen. Either can give etching, which may or may not be real. Where DFT's layers of a compound film's own elements, or of Al or Zn, gather into islands, atoms also pass straight between those and the solids, which can speed etching as well as growth, though a step's values are a lone adatom's. Other atoms first have to leave theirs.", "simulation": "Our own mean-field rate equations, with 15 sites a nm² and nothing fitted to measurements, ran from the clean face for up to 100 cycles. Residues can go on building up for thousands, so even a growth that isn't marked as still changing may later fall, or stop. By-products never return, one with a metal, Si or B but no C or H leaves no faster than its vapour pressure in that functional allows (where it isn't also a reactant, and the calculated solids and 100 Pa of O2 can make it up; RPBE's is often many powers of ten above the others', and can give false etching), and the face keeps its structure. In a cycle, residues stay on top and block the face, and a solid that their chemical potentials favour is only noted. The precursor was also run by itself, on the steps that all its cycles on this face share, and once more with its metal's carbides, nitrides, oxides and phosphides free to grow and one atomic layer of the film within reach. Any carbon of its own can also become graphite, with no barrier, in a third such run, and in no other. In those three its own O, and its N except on a nitride, are crowded as its other fragments are. No other solid has a surface of its own, so the model can miss the growth of an oxide that ends a real window. The cycles ended sooner only where they repeated exactly, or were very slow to integrate. Any others are marked as still changing if their deposit varied by over 5% plus 0.005 atoms a nm² in the last 30, unless they swing. A swing's mean can depend on the time steps. The metal and each calculated compound of the film's two elements can grow, with no barrier to nucleation or to mixing, though a bare metal atom reaches a compound only through its pure solid, and one atomic layer of the earlier film can react in each cycle, or in the whole of a reactant's run by itself. Many windows rest on that depth. Si or B that nothing takes up stays adsorbed, so its dose limits itself by assumption. Bare foreign adatoms that are under 1e-20 a site name no solid, unless the face also holds islands of them, or bare carbon chains. A gas whose solids weren't calculated is assumed to have another halide's vapour pressure: TiI3 takes TiBr3's and TiI4 takes TiBr4's. In rev-vdW-DF2 at 300 °C, 37 pairs of one metal's like chlorides, bromides and iodides, of which at least one was under 100 Pa, differed by a mean 0.8 powers of ten (6% of the free energy of vaporisation), and Mo's and Rh's fluorides by up to 4.", "crowding": "A fragment's binding weakens as in DFT's layers of it, or of one with the same two or more atoms other than H, and steeply beyond the densest, which a small cell can make too sharp for a large ligand. Any other, and NH3, is raised by the layer's spreading pressure times its van der Waals footprint, and if it's volatile by at most its binding. Any attraction in DFT's layers is left out, unless single atoms gather into islands. A gas with a calculated vapour pressure counts as volatile above 1e-4 Pa, a sharp switch that can itself start or stop the growth. Only this cycle's own layers lend their curves, so another cycle on this face may crowd the same fragment differently. A molecule that may lie on top of the layer takes almost no room, so one that evaporates slowly can pile up past a layer. A metal complex's saddle is raised as its reactants are, and any other by the mean of its two sides. There are no hydrogen bonds between unlike species, so NH3 and H2O are hindered too much. In 5678 of our rev-vdW-DF2 calculations of a fragment or a saddle in a layer of another, made after this rule was chosen, the mean rise was 0.52 eV, and 0.80 eV by this rule, whose mean error was 0.50 eV (77% of the rises' mean size). 40% of those layers were of O, CO, Cl or F, and 75% on pure metals. A full layer can jam, since a step's products need their whole size in it, which can give a false lack of growth. Growth can be very sensitive to those sizes: making one residue 7% smaller cut one cycle's a hundredfold, and giving fragments that differ only in H their own sizes, in place of one, moved some onsets by over 200 K, in several functionals alike. The model also assumes that H crowds only H, that bare metal atoms crowd only each other, that a co-reactant's own O, N, halogen, Si, B, Al or Zn species crowd only each other (but for O beside a halide or oxide precursor), and that all the rest crowd each other. In DFT's layers those groups do crowd each other. The assumption stands in for a real layer's defects and for reactions on top of it, so the groups' amounts can add up to more than a real face holds. One further run has a single group."}, "checks_against_measurements": ["This model missed our pass mark against published processes (70% of each outcome right, and temperatures within 50 K, better than guessing their median and 75% in order). So did an earlier version, whose cases guided its changes. It ran at its own doses, on flat faces, and is fitted to no case, but wasn't built blind to any. Growth counted, self-limited or not, at any temperature that the paper tried, unless one foreign solid stayed favoured. The figures are rev-vdW-DF2's. Its new cases are too few for a pass. Of 6 processes that grew the metal, it grew it in 3, but all of those are just old cases with one more dose. In 6 that grew an oxide or a nitride, it grew no metal, but nothing else either. For 7 precursors, its temperatures of decomposition were a mean 219 K from the published ones (42% of the absolute temperature; +162 K with its sign), or 120 K (23%; +40 K) if their carbon can become graphite, against 85 K for guessing their median. Many of the published ones are only upper bounds, and one is disputed. On the old cases, which are no test of the changes, it grew the metal in 19 of the 24 that did (RPBE in 4, and rev-vdW-DF2 in 2 if every adsorbate crowds every other), and wrongly in 3 of the 11 that didn't. It was off by 78 K (16%; +58 K) in 18 lowest reported temperatures of growth, against 47 K for guessing, and by 267 K (50%; +255 K) in 8 of decomposition, or 126 K (24%; +37 K) with graphite, against 86 K. Temperatures outside 50 to 650 °C count as those ends, and without graphite 9 of the 15 precursors didn't decompose below 650 °C. Most of the processes that grew the metal burn the ligands of Ru, Rh or Ir, and none confirms the model's growth from a chloride, or of a silicide or an aluminide.", "The model also missed our pass mark on published processes for Co, Cu, Ni, Pt, W and four nitrides, with no silicide or aluminide among them. They were listed beforehand, but the model was then changed after runs on closely related cycles, and a few weren't calculated. In rev-vdW-DF2 it grew the metal in 13 of 15 that did (7 if every adsorbate crowds every other, and 4 in RPBE), though two of those were only a Cu precursor's own decomposition. The count stayed at 13 until more of nitrogen's steps were added, which made it 14, but that came after these results had been seen, so the gain is no test. It grew the metal in just 2 of 12 more that had been set aside as poorer tests. It grew a conducting nitride in 2 of 10 that did, and only from 450 °C. Of 28 that gave an oxide, another nitride or nothing, it wrongly grew the conductor in 11 (4 with that crowding), and nothing in 14. With O₂ or O₃ as the only co-reactant, all 12 processes of Co, Cu, Ni and W really gave oxides, but it gave the metal in 7. It was off by a mean 122 K (23% of the absolute temperature; +89 K with its sign) in 11 lowest reported temperatures of growth, most of all on the nitrides, against 79 K for guessing their median. In 11 temperatures of decomposition, many only bounds and none on Cu or Ni, it was off by 264 K (51%; +264 K), or 135 K (26%; +84 K) with graphite, against 66 K. Those figures count as 650 °C the 2 that didn't grow below that, and the 7 that didn't decompose (1 with graphite).", "Against the tabulated enthalpies of 26 whole reactions of 12 precursors (halides, carbonyls and RuO₄), for each molecule of precursor, the mean absolute error was 1.57 eV (47% of the mean size) in rev-vdW-DF2, 1.59 (47%) in r²SCAN+rVV10, 1.94 (57%) in optB88-vdW and 1.76 (52%) in RPBE. Every one was too far uphill in every method, so the methods' spread doesn't show this error. VASP repeated three of them in all but RPBE, and was a further 0.05 to 0.36 eV uphill (2% to 13% of the error). In rev-vdW-DF2, 93 differences between them of over 0.3 eV (5.1 on average) were 15% off, and 95% had the right sign. So rev-vdW-DF2 missed our pass mark (0.5 eV and 15%). For 3 that burn two precursors' ligands, the mean absolute error was 5.53 eV (8.9% of the mean size) in rev-vdW-DF2, 4.46 (7.1%) in r²SCAN+rVV10, 5.67 (9.1%) in optB88-vdW and 4.88 (7.8%) in RPBE. So rev-vdW-DF2 missed our pass mark (the same).", "Against 15 barriers of small molecules on Ru, Rh, Ir and NiAl, derived from measurements (three are those of functionals that match molecular beams, one of them RPBE), the mean absolute error was 0.41 eV (46% of the mean size) in rev-vdW-DF2, 0.50 (55%) in r²SCAN+rVV10, 0.35 (39%) in optB88-vdW and 0.16 (18%) in RPBE. On average rev-vdW-DF2 put the 7 from the gas 0.56 eV (77%) too low, the 5 splittings on the surface 0.29 eV (31%) too low and the 3 recombinations 0.28 eV (22%) too high. In rev-vdW-DF2, 29 differences between them of over 0.2 eV (0.87 on average) were 58% off, and 86% had the right sign. So rev-vdW-DF2 missed our pass mark (0.2 eV and 25%, with differences under 50% off and 85% right in sign). RPBE met it. Trends between faces are barely tested. No measured case had a halogen, a precursor or a large ligand, or was on Mo or a silicide.", "Against 9 binding energies of H, O and small molecules on Ru, Rh and Ir, derived from measurements, the mean absolute error was 0.33 eV (29% of the mean size) in rev-vdW-DF2, 0.49 (43%) in r²SCAN+rVV10, 0.33 (29%) in optB88-vdW and 0.29 (25%) in RPBE. In rev-vdW-DF2, all of them were too strong. RPBE's error is mostly that of NH₃ and two alkanes, which it binds too weakly or not at all. In rev-vdW-DF2, 7 differences between them of over 0.2 eV (0.61 on average) were 25% off, and 100% had the right sign. So rev-vdW-DF2 missed our pass mark (0.2 eV and 25%, with differences under 50% off and 85% right in sign). Trends between faces are barely tested. No measured case had a halogen, a precursor or a large ligand, or was on Mo or a compound."], "this_network": {"fragments": 48, "steps": {"with a saddle": 50, "with no saddle on their lowest proposed path": 9, "with an estimated top": 3, "dropped, since a fragment of theirs falls apart by itself": 4, "left out for want of a value": 2}, "layers": 8, "left_out": ["SiCl* + H* → HCl* + Si*", "SiI* + H* → HI* + Si*"]}, "how_steps_are_given": "Each functional's list is the reaction energy and the barrier (electronic, in eV), and log10 of the rate constant per second at 200, 300 and 400 °C. All are for the bare face, and count from reactants that lie apart, so crowding changes them. A rate is the constant times each reactant's coverage, and a landing's is for one site at its dose's pressure. The bonds and the prefactor are rev-vdW-DF2's, and the prefactor goes with the electronic barrier at 300 °C. The lists of fastest steps rank only scissions, chosen transfers and desorption, and not additions or most other reverse steps, which may be faster.", "cycle": {"simulation": "rev-vdW-DF2's at 425 °C", "outcome": "self-limited growth", "its last cycle's balance for each Ti atom, to two figures, without traces but with side reactions, which an endless supply of gas can make huge": "25 TiCl4(g) + 6500 SiH2I2(g) → TiSi2(s) + 24 TiCl3(g) + 0.95 SiCl3I(g) + 2.1 SiClI3(g) + 9.2 SiI4(g) + 2.1 SiHI3(g) + 10 SiCl2(g) + 6500 SiI2(g) + 0.25 SiH3I(g) + 6500 H2(g) + 1.4 I2(g) + 2.6 HCl(g) + 0.091 HI(g) + 0.47 I(g)", "doubt": "For its gases to leave at 425 °C, the model's crowding has to weaken their binding: TiCl3's by at least 1.7 eV, SiI4's by at least 1.8 eV, SiClI3's by at least 2.8 eV, I2's by at least 1.8 eV and I's by at least 1.1 eV. On a real face they may stay, or react in another way.", "route": "One closed route along that cycle's net flows, for one unit of TiSi2. Others run beside it, so its net reaction needn't be the balance.", "net": {"reaction": "TiCl4(g) + 8 SiH2I2(g) → TiSi2(s) + 4 SiI4(g) + 2 SiCl2(g) + 8 H2(g)", "electronic energy, and free energy at 200, 300 and 400 °C with each gas at 1 bar, in eV": {"rev-vdW-DF2": [2.34, -0.08, -0.52, -0.97], "r²SCAN+rVV10": [3.39, 0.97, 0.53, 0.08], "optB88-vdW": [2.84, 0.42, -0.02, -0.47], "RPBE": [3.46, 1.03, 0.6, 0.15]}, "agreement": "The functionals disagree on the sign at 300 °C, where they differ by up to 1.12 eV, or 268% of its mean size.", "by_other_methods": {"about": "Enthalpy at 298 K, partly from measurement. The gases and the solid's free atoms are in each method, in Gaussians, with rev-vdW-DF2's vibrations. The atoms condense by their elements' measured enthalpies of sublimation (CRC Handbook, 2000), and a compound forms from its elements in rev-vdW-DF2. It has no spin–orbit coupling, whose lowering of a heavy atom would put deposition further downhill. No rate or simulation uses it. Against the tabulated enthalpies of 12 reductions of gaseous halides and oxides by H₂, the mean absolute error was 0.46 eV (20% of the mean size) in ωB97M-V, 0.55 (23%) in ωB97M(2) and 0.35 (15%) in CCSD(T). So ωB97M-V missed our pass mark (0.5 eV and 15%). On the 26 reactions by which the slabs' methods were checked, the mean absolute error was 0.72 eV (21% of the mean size) in ωB97M-V, 0.85 (25%) in ωB97M(2) and 0.32 (9.4%) in CCSD(T). On the 3 that burn ligands, the mean absolute error was 1.68 eV (2.7% of the mean size) in ωB97M-V, 1.68 (2.7%) in ωB97M(2) and 0.32 (2.1%) in CCSD(T) (on the 1 that gave a value). No scored case had Rh or Ir.", "enthalpy_at_25_°C_eV": {"CCSD(T)": 2.03, "ωB97M-V": 1.62, "ωB97M(2)": 2.06}}}, "doses": [{"dose": "TiCl4", "sum": "TiCl4(g) + 3 Cl* + 2 Si* → TiCl3* + 2 SiCl2(g)", "steps": [{"step": "TiCl4(g) → TiCl4*", "rev-vdW-DF2": [-3.29, 0.0, 3.8, 3.7, 3.7], "r²SCAN+rVV10": [-3.49, 0.0, 3.8, 3.7, 3.7], "optB88-vdW": [-3.26, 0.0, 3.8, 3.7, 3.7], "RPBE": [-1.53, 0.0, 3.8, 3.7, 3.7]}, {"step": "TiCl4* → TiCl3* + Cl*, with no saddle by assumption", "note": "Many starts of TiCl4* fell apart as they relaxed on the learned potential PET-MAD, so the simulation lets it split and rejoin with no saddle, beside any path that has one. DFT didn't test that.", "reaction_energy_eV": {"rev-vdW-DF2": -1.0, "r²SCAN+rVV10": -1.05, "optB88-vdW": -1.11, "RPBE": -1.45}}, {"step": "Cl* + Si* → SiCl*", "times": "2", "rev-vdW-DF2": [1.02, 1.03, 1.0, 3.0, 4.3], "r²SCAN+rVV10": [0.97, 0.98, 1.5, 3.3, 4.6], "optB88-vdW": [1.07, 1.07, 0.5, 2.6, 4.0], "RPBE": [0.91, 0.93, 2.1, 3.8, 5.1], "bonds_at_the_saddle": "Si–Cl 2.11 Å", "log10_prefactor": 12.0}, {"step": "SiCl* + Cl* → SiCl2*", "times": "2", "rev-vdW-DF2": [0.21, 0.23, 9.3, 9.7, 10.0], "r²SCAN+rVV10": [0.21, 0.23, 9.2, 9.7, 10.0], "optB88-vdW": [0.27, 0.27, 8.8, 9.3, 9.7], "RPBE": [0.42, 0.43, 7.2, 8.0, 8.5], "bonds_at_the_saddle": "Si–Cl 2.56 Å", "log10_prefactor": 11.7}, {"step": "SiCl2* → SiCl2(g)", "times": "2", "rev-vdW-DF2": [3.43, 3.43, -18.3, -12.2, -7.9], "r²SCAN+rVV10": [3.86, 3.86, -23.0, -16.0, -11.1], "optB88-vdW": [3.34, 3.34, -17.4, -11.4, -7.2], "RPBE": [2.53, 2.53, -8.8, -4.3, -1.1], "log10_prefactor": 18.0}]}, {"dose": "SiH2I2", "sum": "TiCl3* + 8 SiH2I2(g) → TiSi2(s) + 4 SiI4(g) + 8 H2(g) + 3 Cl* + 2 Si*", "steps": [{"step": "TiCl3* → TiCl2* + Cl*", "rev-vdW-DF2": [-0.17, 0.72, 4.7, 6.1, 7.0], "r²SCAN+rVV10": [-0.11, 0.82, 3.7, 5.2, 6.3], "optB88-vdW": [-0.17, 0.77, 4.2, 5.6, 6.6], "RPBE": [-0.16, 0.88, 3.0, 4.7, 5.8], "bonds_at_the_saddle": "Ti–Cl 3.29 Å", "log10_prefactor": 12.4}, {"step": "SiH2I2(g) → SiH2I2*", "times": "8", "rev-vdW-DF2": [-2.29, 0.0, 4.7, 4.6, 4.6], "r²SCAN+rVV10": [-2.24, 0.0, 4.7, 4.6, 4.6], "optB88-vdW": [-2.28, 0.0, 4.7, 4.6, 4.6], "RPBE": [-0.97, 0.0, 4.7, 4.6, 4.6]}, {"step": "TiCl2* → TiCl* + Cl*", "rev-vdW-DF2": [0.85, 1.15, 0.5, 2.7, 4.2], "r²SCAN+rVV10": [0.92, 1.27, -0.7, 1.6, 3.3], "optB88-vdW": [0.84, 1.16, 0.4, 2.6, 4.1], "RPBE": [0.79, 1.19, 0.1, 2.3, 3.9], "bonds_at_the_saddle": "Ti–Cl 3.40 Å", "log10_prefactor": 12.8}, {"step": "SiH2I2* → SiH2I* + I*, with no saddle by assumption", "times": "8", "note": "Many starts of SiH2I2* fell apart as they relaxed on the learned potential PET-MAD, so the simulation lets it split and rejoin with no saddle, beside any path that has one. DFT didn't test that.", "reaction_energy_eV": {"rev-vdW-DF2": -1.09, "r²SCAN+rVV10": -1.14, "optB88-vdW": -1.1, "RPBE": -1.15}}, {"step": "SiH2I* → SiHI* + H*", "times": "4", "rev-vdW-DF2": [-0.2, 0.56, 7.6, 8.5, 9.2], "r²SCAN+rVV10": [-0.37, 0.46, 8.6, 9.4, 9.9], "optB88-vdW": [-0.14, 0.6, 7.1, 8.1, 8.8], "RPBE": [-0.21, 0.51, 8.1, 8.9, 9.5], "bonds_at_the_saddle": "Si–H 2.05 Å", "log10_prefactor": 13.4}, {"step": "SiH2I* → SiH2* + I*", "times": "4", "note": "Its lowest proposed path had no saddle. Any further barrier is the height of a pose on that path over the lowest one.", "rev-vdW-DF2": [-0.71, 0.0, 13.0, 13.1, 13.1], "r²SCAN+rVV10": [-0.92, 0.0, 13.0, 13.1, 13.1], "optB88-vdW": [-0.72, 0.0, 13.0, 13.1, 13.1], "RPBE": [-0.81, 0.0, 13.0, 13.1, 13.1], "log10_prefactor": 13.1}, {"step": "SiHI* → SiI* + H*", "times": "4", "rev-vdW-DF2": [-0.04, 0.35, 9.8, 10.4, 10.8], "r²SCAN+rVV10": [0.06, 0.42, 9.1, 9.8, 10.3], "optB88-vdW": [-0.04, 0.39, 9.4, 10.1, 10.6], "RPBE": [-0.02, 0.36, 9.7, 10.4, 10.8], "bonds_at_the_saddle": "Si–H 2.06 Å", "log10_prefactor": 13.5}, {"step": "TiCl* → Ti* + Cl*", "rev-vdW-DF2": [0.63, 0.82, 3.6, 5.2, 6.2], "r²SCAN+rVV10": [0.68, 0.88, 3.0, 4.7, 5.8], "optB88-vdW": [0.6, 0.81, 3.7, 5.2, 6.3], "RPBE": [0.62, 0.87, 3.2, 4.8, 5.9], "bonds_at_the_saddle": "Ti–Cl 5.00 Å", "log10_prefactor": 12.4}, {"step": "SiI* + I* → SiI2*", "times": "4", "note": "In DFT further bonds parted beyond its top.", "rev-vdW-DF2": [1.29, 1.29, -0.7, 1.7, 3.5], "r²SCAN+rVV10": [1.4, 1.4, -1.9, 0.8, 2.7], "optB88-vdW": [1.26, 1.26, -0.4, 2.0, 3.8], "RPBE": [1.21, 1.21, 0.1, 2.4, 4.1], "bonds_at_the_saddle": "Si–I 2.84 Å", "log10_prefactor": 13.1}, {"step": "SiI2* + I* → SiI3*", "times": "4", "rev-vdW-DF2": [0.37, 0.4, 8.4, 9.1, 9.6], "r²SCAN+rVV10": [0.46, 0.51, 7.2, 8.2, 8.8], "optB88-vdW": [0.44, 0.46, 7.8, 8.6, 9.2], "RPBE": [0.53, 0.56, 6.6, 7.7, 8.4], "bonds_at_the_saddle": "I–Si 3.16 Å", "log10_prefactor": 12.6}, {"step": "SiI3* + I* → SiI4(g)", "times": "4", "note": "No minimum was found for SiI4*, whose pieces stand for it.", "rev-vdW-DF2": [4.29, 4.29, -28.5, -20.7, -15.3], "r²SCAN+rVV10": [4.25, 4.25, -28.1, -20.4, -15.0], "optB88-vdW": [4.36, 4.36, -29.1, -21.2, -15.7], "RPBE": [2.66, 2.66, -11.1, -6.3, -3.0], "log10_prefactor": 17.1}, {"step": "SiH2* → SiH* + H*", "times": "4", "rev-vdW-DF2": [0.02, 0.31, 10.5, 11.0, 11.4], "r²SCAN+rVV10": [0.13, 0.35, 10.1, 10.7, 11.1], "optB88-vdW": [0.03, 0.34, 10.2, 10.7, 11.2], "RPBE": [0.09, 0.32, 10.4, 10.9, 11.3], "bonds_at_the_saddle": "Si–H 2.15 Å", "log10_prefactor": 13.7}, {"step": "SiH* → Si* + H*", "times": "4", "rev-vdW-DF2": [-0.06, 0.19, 11.5, 11.9, 12.1], "r²SCAN+rVV10": [-0.04, 0.22, 11.2, 11.6, 11.8], "optB88-vdW": [-0.04, 0.22, 11.2, 11.6, 11.8], "RPBE": [-0.04, 0.19, 11.6, 11.9, 12.1], "bonds_at_the_saddle": "Si–H 1.98 Å", "log10_prefactor": 13.5}, {"step": "2 H* → H2*", "times": "8", "rev-vdW-DF2": [0.09, 0.53, 7.7, 8.7, 9.4], "r²SCAN+rVV10": [0.08, 0.51, 8.0, 8.9, 9.5], "optB88-vdW": [0.07, 0.58, 7.2, 8.2, 9.0], "RPBE": [0.02, 0.5, 8.0, 8.9, 9.6], "bonds_at_the_saddle": "H–H 1.12 Å", "log10_prefactor": 13.3}, {"step": "H2* → H2(g)", "times": "8", "rev-vdW-DF2": [0.39, 0.39, 10.4, 10.9, 11.3], "r²SCAN+rVV10": [0.43, 0.43, 9.9, 10.5, 11.0], "optB88-vdW": [0.38, 0.38, 10.4, 11.0, 11.3], "RPBE": [0.17, 0.17, 12.7, 12.8, 12.9], "log10_prefactor": 14.3}, {"step": "Ti* → Ti(s)", "reaction_energy_eV": {"rev-vdW-DF2": -0.28, "r²SCAN+rVV10": -0.21, "optB88-vdW": -0.27, "RPBE": -0.27}}, {"step": "1/2 Ti(s) + Si* → 1/2 TiSi2(s)", "times": "2", "reaction_energy_eV": {"rev-vdW-DF2": -0.21, "r²SCAN+rVV10": -0.22, "optB88-vdW": -0.13, "RPBE": -0.18}}]}]}, "competing_reactions": {"fastest_steps_of_each_reactant_and_ligand": {"TiCl4*": [{"step": "TiCl4* → TiCl3* + Cl*, with no saddle by assumption", "values": "as above"}, {"step": "TiCl4* → TiCl3* + Cl*", "rev-vdW-DF2": [-1.0, 0.14, 11.3, 11.6, 11.7], "r²SCAN+rVV10": [-1.05, 0.19, 10.7, 11.1, 11.3], "optB88-vdW": [-1.11, 0.08, 11.8, 12.0, 12.1], "RPBE": [-1.45, 0.0, 13.0, 13.1, 13.1], "bonds_at_the_saddle": "Ti–Cl 3.65 Å", "log10_prefactor": 12.8}, {"step": "TiCl4* + Si* → TiCl3* + SiCl*", "rev-vdW-DF2": [0.02, 0.92, 3.0, 4.7, 5.9], "r²SCAN+rVV10": [-0.09, 1.03, 1.8, 3.8, 5.1], "optB88-vdW": [-0.05, 0.89, 3.3, 5.0, 6.2], "RPBE": [-0.54, 0.73, 5.1, 6.4, 7.4], "bonds_at_the_saddle": "Ti–Cl 3.41 Å, Cl–Si 2.55 Å", "log10_prefactor": 12.8}, {"step": "TiCl4* → TiCl4(g)", "rev-vdW-DF2": [3.29, 3.29, -16.9, -11.0, -6.9], "r²SCAN+rVV10": [3.49, 3.49, -19.1, -12.8, -8.4], "optB88-vdW": [3.26, 3.26, -16.6, -10.7, -6.6], "RPBE": [1.53, 1.53, 1.8, 4.4, 6.3], "log10_prefactor": 17.9}], "SiH2I2*": [{"step": "SiH2I2* → SiH2I* + I*", "rev-vdW-DF2": [-1.09, 0.08, 11.6, 11.7, 11.8], "r²SCAN+rVV10": [-1.14, 0.04, 12.1, 12.1, 12.2], "optB88-vdW": [-1.1, 0.1, 11.4, 11.6, 11.7], "RPBE": [-1.15, 0.07, 11.8, 11.9, 12.0], "bonds_at_the_saddle": "I–Si 3.33 Å", "log10_prefactor": 12.5}, {"step": "SiH2I2* → SiHI2* + H*", "rev-vdW-DF2": [-0.53, 0.33, 10.3, 10.9, 11.2], "r²SCAN+rVV10": [-0.53, 0.36, 10.1, 10.6, 11.1], "optB88-vdW": [-0.48, 0.4, 9.6, 10.3, 10.7], "RPBE": [-0.51, 0.37, 10.0, 10.6, 11.0], "bonds_at_the_saddle": "Si–H 2.12 Å", "log10_prefactor": 13.8}, {"step": "SiH2I2* → SiH2I2(g)", "rev-vdW-DF2": [2.29, 2.29, -6.8, -2.7, 0.1], "r²SCAN+rVV10": [2.24, 2.24, -6.3, -2.3, 0.5], "optB88-vdW": [2.28, 2.28, -6.8, -2.7, 0.2], "RPBE": [0.97, 0.97, 7.2, 8.8, 10.0], "log10_prefactor": 17.4}]}, "the_precursor_alone": {"about": "One dose and purge of the precursor on the clean face at 400 °C, in rev-vdW-DF2's simulation.", "gases_given_off_less_taken_up_per_nm2": {"TiCl4(g)": -7.8, "TiCl3(g)": 5.0, "SiCl2(g)": 0.12}, "left_on_each_nm2": {"SiCl2*": 3.3, "TiCl3*": 3.0, "Si*": 1.6, "Cl*": 0.064}, "doubt": "For its gases to leave at 400 °C, the model's crowding has to weaken their binding: TiCl3's by at least 1.8 eV. On a real face they may stay, or react in another way.", "one_of_its_routes": "1/2 TiSi2(s) + TiCl4(g) → 1/2 TiSi(s) + TiCl3(g) + 1/2 SiCl2*", "steps": [{"step": "TiCl4(g) → TiCl4*", "values": "as above"}, {"step": "TiCl4* → TiCl3* + Cl*, with no saddle by assumption", "values": "as above"}, {"step": "TiCl3* → TiCl3(g)", "rev-vdW-DF2": [4.41, 4.41, -28.2, -20.2, -14.6], "r²SCAN+rVV10": [4.48, 4.48, -29.0, -20.9, -15.2], "optB88-vdW": [4.41, 4.41, -28.2, -20.2, -14.7], "RPBE": [3.15, 3.15, -14.9, -9.2, -5.3], "log10_prefactor": 18.5}, {"step": "TiSi2(s) → TiSi(s) + Si*", "times": "1/2", "reaction_energy_eV": {"rev-vdW-DF2": -0.51, "r²SCAN+rVV10": -0.6, "optB88-vdW": -0.61, "RPBE": -0.53}}, {"step": "Cl* + Si* → SiCl*", "times": "1/2", "values": "as above"}, {"step": "SiCl* + Cl* → SiCl2*", "times": "1/2", "values": "as above"}]}, "by_thermodynamics": {"about": "Each reactant's most favourable overall reaction by itself or with the film, whatever its rate, among the calculated solids and this network's gases, by rev-vdW-DF2's free energy at 300 °C.", "TiCl4": "none", "SiH2I2": {"reaction": "1/2 TiSi2(s) + SiH2I2(g) → 2 Si(s) + 1/2 TiI4(g) + H2(g)", "electronic energy, and free energy at 200, 300 and 400 °C with each gas at 1 bar, in eV": {"rev-vdW-DF2": [-0.34, -0.53, -0.57, -0.6], "r²SCAN+rVV10": [-0.32, -0.51, -0.55, -0.59], "optB88-vdW": [-0.55, -0.74, -0.78, -0.82], "RPBE": [-0.18, -0.37, -0.41, -0.44]}, "agreement": "The functionals agree on the sign at 300 °C, where they differ by up to 0.37 eV, or 64% of its mean size."}}, "decomposition_in_the_gas": {"method": "Single points in Gaussian bases in our DFT code, on PBE0-D3(BJ) structures, for the single steps that a search with the learned potential OrbMol-v2 found likeliest. Saddles have transition-state theory's rates, and bonds that break without one a ceiling, from rejoining at every collision. The rates are for 10 Pa of the vapour in 100 Pa of N2, and are forward ones alone, so less is lost where the products rejoin. Surfaces, chains and routes of several steps aren't counted, and can be far faster. Against 5 measured rates of silanes' and aluminium alkyls' eliminations at high pressure, the rates were off by a mean factor of 18.1 in ωB97M-V, 19.8 in PBE0-D3(BJ) and 86.0 in r²SCAN-D4. As free-energy barriers, in ωB97M-V, 8 differences between them of over 0.2 eV (0.68 on average) were 29% off, and 100% had the right sign. So ωB97M-V missed our pass mark (tenfold, with differences under 50% off and 85% right in sign). No transition metal's rate was checked, nor the slowing at low pressure. These rates aren't in the simulation.", "TiCl4": {"fastest_at_400_°C": "TiCl4 → TiCl3 + Cl", "log10 of a ceiling on the calculated channels' forward rate per second at 200, 300 and 400 °C": {"ωB97M-V": [-22.1, -15.8, -11.4], "PBE0-D3(BJ)": [-23.9, -17.2, -12.6], "r²SCAN-D4": [-27.6, -20.2, -15.1], "ωB97M(2)": [-24.8, -17.9, -13.2], "CCSD(T)": [-24.4, -17.6, -13.0]}}, "SiH2I2": {"fastest_at_400_°C": "SiH2I2 → SiHI + HI", "log10 of the calculated channels' forward rate per second at 200, 300 and 400 °C": {"ωB97M-V": [-13.2, -8.7, -5.7], "PBE0-D3(BJ)": [-14.2, -9.5, -6.2], "r²SCAN-D4": [-14.1, -9.3, -6.1], "ωB97M(2)": [-13.8, -9.3, -6.1], "CCSD(T)": [-13.5, -9.0, -5.8]}}}}, "simulated_growth": {"about": "Simulated every 25 °C. Growth is the metal's atoms a nm² in the last cycle, and counts from 0.15. It's unlimited, as in chemical vapour deposition, if it's over 30 or if a dose of the precursor by itself still deposits over a quarter as much after 200 to 1,900 s of it, on the shared steps, which lack any traps or routes that this cycle's add. That deposit may then still be changing, by tenfold or more. What one reactant deposits otherwise is named at about that share, and etching is a net loss of the metal. Such rates assume an endless supply of gas. Self-limited growth needn't be saturated, since the cycle may clear the residues that stop a reactant by itself. A window is where growth is self-limited, the metal's share of the deposit is within 9 at.% of the film's, the precursor doesn't go on depositing with its residues, and no foreign solid is named. One is named only if it's favoured at the end of every dose (in unlimited growth, of the precursor's), among the elements and the incomplete set of compounds, nearly all binary, that were calculated. The face also has to hold over one atom a nm² of each of its foreign elements, even if only in whole ligands, so a solid may be favoured within a window too. Of several, the one that gains most for each of its atoms is named, though another may be more stable. All four functionals put every checked deposition from a halide, a carbonyl or RuO4 too far uphill, by about half of its enthalpy's mean size, so a lack of growth, or etching, may be false even where they agree.", "doubt": "Whether the film grows up to 400 °C in rev-vdW-DF2 is reversed if a metal atom can join or leave the film with one halogen, as at a kink.", "rev-vdW-DF2": {"outcomes": {"50 to 400 °C": "no growth of TiSi2", "425 to 500 °C": "self-limited growth", "525 °C": "self-limited growth; a dose converts or removes nearly all of the main solid within reach, so the amounts may depend on that assumed depth", "550 to 650 °C": "etching; a dose converts or removes nearly all of the main solid within reach, so the amounts may depend on that assumed depth"}, "°C": [100, 150, 200, 250, 300, 350, 400], "Ti in a cycle": [0, 0, 0, 0, 0, 0, 0.064], "Si in a cycle": [0, 0, 0, 0, 0, 0.0052, 0.13], "Ti from the precursor alone": [0, 0, 0, 0, 0, -0.06, "etches all within reach"], "at_400_°C_where_the_cycles_give_no_growth": {"left_on_each_nm2": {"Si*": 14, "TiCl3*": 2.7, "TiCl2*": 0.23, "Cl*": 0.17}, "most_limiting_step": "Cl* + H* → HCl(g), in the dose and purge of SiH2I2. Its barrier on the bare face is 2.25 eV. Made ten times faster both ways, it raises the growth a few cycles later from 0.064 to 0.33, the most of 35 tried that pile up no residue. Over the last 20 of 200 more cycles the mean growth is 0.33 with that haste, and 0.064 without."}}, "r²SCAN+rVV10": {"outcomes": {"50 to 450 °C": "no growth of TiSi2", "475 °C": "etching", "500 to 650 °C": "etching; a dose converts or removes nearly all of the main solid within reach, so the amounts may depend on that assumed depth"}, "°C": [100, 150, 200, 250, 300, 350, 400], "Ti in a cycle": [0, 0, 0, 0, 0, 0, 0], "Si in a cycle": [0, 0, 0, 0, 0, 0, 0], "Ti from the precursor alone": [0, 0, 0, 0, 0, -0.014, "etches all within reach"], "at_400_°C_where_the_cycles_give_no_growth": {"left_on_each_nm2": {"Si*": 14, "TiCl3*": 2.9, "Cl*": 0.088}, "most_limiting_step": "Cl* + H* → HCl(g), in the dose and purge of SiH2I2. Its barrier on the bare face is 2.33 eV. Made ten times faster both ways, it raises the growth a few cycles later from 0.0005 to 0.0053, the most of 39 tried that pile up no residue. Over the last 20 of 200 more cycles the mean growth is 0.0053 with that haste, and 0.0005 without."}}, "optB88-vdW": {"outcomes": {"50 to 450 °C": "no growth of TiSi2", "475 °C": "no growth of TiSi2; a dose converts or removes nearly all of the main solid within reach, so the amounts may depend on that assumed depth", "500 °C": "self-limited growth; a dose converts or removes nearly all of the main solid within reach, so the amounts may depend on that assumed depth", "525 to 650 °C": "etching; a dose converts or removes nearly all of the main solid within reach, so the amounts may depend on that assumed depth"}, "°C": [100, 150, 200, 250, 300, 350, 400], "Ti in a cycle": [0, 0, 0, 0, 0, 0, 0.031], "Si in a cycle": [0, 0, 0, 0, 0, 0, 0.062], "Ti from the precursor alone": [0, 0, 0, 0, 0, -0.11, "etches all within reach"], "at_400_°C_where_the_cycles_give_no_growth": {"left_on_each_nm2": {"Si*": 14, "TiCl3*": 2.8, "TiCl2*": 0.17, "Cl*": 0.14}, "most_limiting_step": "Cl* + H* → HCl(g), in the dose and purge of SiH2I2. Its barrier on the bare face is 2.33 eV. Made ten times faster both ways, it raises the growth a few cycles later from 0.031 to 0.21, the most of 36 tried that pile up no residue. Over the last 20 of 200 more cycles the mean growth is 0.21 with that haste, and 0.031 without."}}, "RPBE": {"outcomes": {"50 to 325 °C": "no growth of TiSi2", "400 °C": "self-limited growth; a dose converts or removes nearly all of the main solid within reach, so the amounts may depend on that assumed depth", "425 to 650 °C": "etching; a dose converts or removes nearly all of the main solid within reach, so the amounts may depend on that assumed depth"}, "°C": [100, 150, 200, 250, 300, 350, 400], "Ti in a cycle": [0, 0, 0, 0, 0.0095, 0.7, 0.42], "Si in a cycle": [0, 0, 0, 0, 0.019, 1.4, 0.83], "Ti from the precursor alone": [0, 0, 0, -0.01, "etches all within reach", "etches all within reach", "etches all within reach"], "at_325_°C_where_the_cycles_give_no_growth": {"left_on_each_nm2": {"Si*": 10, "TiCl2*": 1.5, "TiCl3*": 1.0, "SiI*": 0.94}, "most_limiting_step": "Cl* + H* → HCl(g), in the dose and purge of SiH2I2. Its barrier on the bare face is 1.76 eV. Made ten times faster both ways, it raises the growth a few cycles later from 0.13 to 0.7, the most of 25 tried that pile up no residue. Over the last 20 of 200 more cycles the mean growth is 0.7 with that haste, and 0.13 without."}}, "rev-vdW-DF2, if every adsorbate crowds every other": {"50 to 400 °C": "no growth of TiSi2", "425 to 500 °C": "self-limited growth", "525 to 650 °C": "etching; a dose converts or removes nearly all of the main solid within reach, so the amounts may depend on that assumed depth"}}, "one_simulated_cycle": {"about": "Cycle 5 of rev-vdW-DF2's simulation at 425 °C, on each nm². Only the largest amounts are given.", "doses": [{"dose": "TiCl4", "gases_given_off_less_taken_up": {"TiCl4(g)": -6.5, "TiCl3(g)": 6.2, "SiCl2(g)": 2.5}, "left_after_its_purge": {"Si*": 11, "TiCl3*": 3.0, "SiCl2*": 0.81, "Cl*": 0.084}, "change_in_solids": {"TiSi2(s)": -0.076, "TiSi(s)": 0.041}}, {"dose": "SiH2I2", "gases_given_off_less_taken_up": {"SiH2I2(g)": -1600, "H2(g)": 1600, "SiI2(g)": 1600, "SiI4(g)": 2.4, "HCl(g)": 0.65, "SiHI3(g)": 0.53, "SiClI3(g)": 0.52}, "left_after_its_purge": {"Si*": 14, "TiCl3*": 2.5, "Cl*": 0.47, "TiCl2*": 0.19}, "change_in_solids": {"TiSi2(s)": 0.33, "TiSi(s)": -0.041}}]}, "simulated_window_up_to_400_°C": {"rev-vdW-DF2": "none", "r²SCAN+rVV10": "none", "optB88-vdW": "none", "RPBE": "350 to 400 °C", "agreement": "The functionals disagree on whether there is one.", "rev-vdW-DF2, if every adsorbate crowds every other": "none", "rev-vdW-DF2, if the steps whose tops weren't found have no barrier": "none", "rev-vdW-DF2, if a metal atom can join or leave the film with one halogen, as at a kink": "350 to 400 °C"}}